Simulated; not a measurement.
{"formula": "CdPuCl6", "space_group": "C2/m", "property": "orbital make-up of the electronic states", "method": {"name": "r²SCAN+rVV10, with Löwdin's projections of the states", "program": "our DFT code", "known_error": "In our tests on 61 crystals, our DFT code and VASP agreed within 0.05 eV on a centre and 1 point on a share nine times in ten, but another choice of orbitals often changes a share by 10 to 60% of itself, and typically moves a centre by 0.1 eV, or by 0.3 for an early metal's d and 0.7 for a metal's p."}, "notes": ["Our DFT code projects the states on free atoms' orbitals, made orthogonal by Löwdin's method, and our own script averages over energy, so counts and shares are approximate.", "A shell's centre is the mean energy of the middle 80% of its filled states, over all its element's atoms, and its marks are the means around their 10% and 90% points. Its count includes its share of the bonds, so a formally empty shell has one too.", "In our tests against measurement (in arXiv:1505.05245 and arXiv:2007.11150), r²SCAN put the d states of Zn and Cd 1.6 to 3.2 eV too high.", "In reality the 5f states of Pu are much changed by spin–orbit coupling and by correlation, which are left out, so their figures are only a rough guide.", "The shares of the highest filled and the lowest empty state are means over any states that are degenerate with them. Those within 0.3 eV can differ, since a flatter band nearby can outweigh that state.", "The rest of the states lies in shells that aren't named, such as most elements' outer s, or in no orbital, as between the atoms. Most metals' empty p shells aren't projected on, so their neighbours' counts and shares take in part of that weight.", "The d shell of Pu is wide enough to take in part of the neighbours' states, so its weight in the filled states can be too high.", "The remaining notes are on the crystal's structure and ground state.", "A partly filled 5f shell has several states in r²SCAN, and a calculation can end in one that is up to 0.1 eV per atom above the lowest, with another gap and another ranking of the magnetic orders.", "r²SCAN puts the filled 5f levels of plutonium too high and the empty ones too low, so the real gap may be much wider than r²SCAN's, as it was by 1.5 to 2 eV in our tests of three dioxides.", "r²SCAN+rVV10 can choose the wrong magnetic order, or give one to a crystal that really has none."], "caution": "The crystal's structure or ground state is in some doubt; see the notes after the results.", "structure": {"cell": {"a": 6.504, "b": 10.872, "c": 6.504, "beta": 107.42}, "sites": [["Cd", "2a", 0, 0, 0], ["Pu", "2d", 0, 0.5, 0.5], ["Cl", "4i", 0.2521, 0, 0.7441], ["Cl", "8j", 0.2499, 0.3373, 0.7527]], "relaxed_in": "r²SCAN+rVV10", "starting_structure": "a calculated one from the Alexandria database"}, "values": {"filled_shells": {"Cd 4d": {"electrons_per_atom": 10.0, "centre_eV": -6.99, "lower_mark_eV": -7.1, "upper_mark_eV": -6.5}, "Pu 6d": {"electrons_per_atom": 2.2, "centre_eV": null, "lower_mark_eV": null, "upper_mark_eV": -1.7}, "Pu 5f": {"electrons_per_atom": 4.9, "centre_eV": -1.12, "lower_mark_eV": -2.1, "upper_mark_eV": -0.2}, "Cl 3p": {"electrons_per_atom": 5.4, "centre_eV": -1.76, "lower_mark_eV": -3.2, "upper_mark_eV": -0.6}}, "shares_within_0.3_eV_of_the_valence_band_top_percent": {"Pu 5f": 57, "Cl 3p": 41, "Cd 4d": 1, "the rest": 2}, "shares_within_0.3_eV_of_the_conduction_band_bottom_percent": {"Pu 5f": 86, "Cl 3p": 12, "the rest": 2}, "shares_of_the_highest_filled_state_percent": {"Pu 5f": 56, "Cl 3p": 42, "Cd 4d": 1, "the rest": 1}, "shares_of_the_lowest_empty_state_percent": {"Pu 5f": 94, "Cl 3p": 5, "the rest": 2}, "other_spins_edge_below_the_valence_band_top_eV": 0.47, "other_spins_edge_above_the_conduction_band_bottom_eV": 1.08, "top_and_bottom_have_opposite_spins": false}, "ground_state": {"method": "r²SCAN+rVV10", "program": "our DFT code", "energy_above_hull_meV_per_atom": 47, "magnetic_order": "ferromagnetic", "kind_of_order_is_decided_in_this_method": false}, "notes_on_the_results": {"notes": ["Part of Pu 6d lies far down, among the s bands, which pull its lower mark down to −14.2 eV, and can pull its centre too, which comes out at −5.37 eV, so neither is given as a value.", "Energies are from the valence-band top, and states are counted down to −12 eV, or −17 for Cd 4d, Pu 6d and Cl 3p. A shell may have gaps between its marks, so its centre is a mean and needn't be a level. Weight in a distant band can pull a mark far out, and the centre too.", "The remaining notes are on the crystal's structure and ground state.", "The ground state's moments on plutonium are the spins alone, without the orbital moments that spin–orbit coupling brings. The real moments on plutonium, and their order, may be quite different, or they may vanish.", "The magnetic order is undecided, since the lowest states are too close to rank with confidence."]}, "run_times": {"this_property": ["Our DFT code, r²SCAN+rVV10 single point with density of states (8 atoms, 100 k-points, 1,089-point k-mesh for the density of states, spin-polarised): 1.8 min on 16 vCPUs (Intel Xeon)."]}}